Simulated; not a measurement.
{"formula": "Al4SnO7", "space_group": "Pmn2_1", "property": "relaxed structure and formation energy", "method": {"name": "r²SCAN", "program": "dft", "known_error": "On oxides and halides in our tests, it missed measured formation enthalpies by 0.07 eV per atom and volumes by 1% on average. Its competing phases and elements may have used any of our builds. Put on one zero, their energies agreed within 0.13 meV per atom in nine of ten, but about one magnetic run in fifty ended in another state."}, "notes": ["A learned potential took the relaxation's first steps, and DFT finished it. No distortion of lower symmetry was looked for, except any that an order of spins or orbitals brings, so the crystal may be unstable against one.", "The values with spin–orbit coupling rest on a further run, with no atom moved. All the others leave it out.", "The hull is built from a list of measured and predicted phases of these elements, in the same method. Most of those were relaxed by a learned potential and then loosely by DFT, which in a few left the potential's cell as it was.", "A label such as Al1 counts that element's sites, in the structure's order.", "The formation energy is relative to fcc Al, grey Sn and O₂ molecules.", "Our list of phases has no other structure of this formula, so none was compared.", "The gap in r²SCAN is typically 20 to 30% too narrow, by our tests."], "structure": {"cell": {"a": 12.64, "b": 5.177, "c": 4.966}, "sites": [["Al", "4b", 0.1207, 0.1699, 0], ["Al", "4b", 0.2443, 0.6732, 0.0139], ["Sn", "2a", 0, 0.6663, 0.3401], ["O", "2a", 0, 0.3104, 0.1005], ["O", "4b", 0.1237, 0.8375, 0.0835], ["O", "4b", 0.1479, 0.1957, 0.6646], ["O", "4b", 0.2199, 0.3643, 0.1676]], "relaxed_in": "r²SCAN", "before_relaxation": {"source": "a calculated one from the Alexandria database", "space_group": "Pmn2_1", "cell": {"a": 12.838, "b": 5.239, "c": 5.052}, "sites": [["Al", "4b", 0.1211, 0.1702, 0], ["Al", "4b", 0.2452, 0.6705, 0.0151], ["Sn", "2a", 0, 0.664, 0.333], ["O", "2a", 0, 0.3032, 0.1008], ["O", "4b", 0.126, 0.8384, 0.0791], ["O", "4b", 0.147, 0.2061, 0.6681], ["O", "4b", 0.2185, 0.3644, 0.1711]]}}, "values": {"formation_energy_eV_per_atom": -2.88, "energy_above_hull_meV_per_atom": 110, "cohesive_energy_eV_per_atom": 6.01, "band_gap_eV": 3.97, "gap_is_direct": false, "least_direct_gap_eV": 4.4, "density_g_per_cm3": 3.46, "volume_Å3_per_atom": 13.54, "magnetic_order": "none", "formation_energy_with_spin_orbit_eV_per_atom": -2.878, "band_gap_with_spin_orbit_eV": 3.95, "least_direct_gap_with_spin_orbit_eV": 4.39, "dimensions_of_bonding": 3, "is_polar": true, "nearest_neighbours_Å": {"Al–O": 1.7, "Sn–O": 2.19}, "neighbours": {"Al1 and Al2": "4 O at 1.70 to 1.81 Å [AlO₄ tetrahedron, angles 101 to 117°]", "Sn": "3 O (1 at 2.19 and 2 at 2.20 Å) [SnO₃ trigonal pyramid]", "O1 and O2": "2 Al at 1.76 to 1.78 Å (116 to 120° apart) and 1 Sn at 2.19 to 2.20 Å", "O3": "2 Al at 1.70 and 1.71 Å (129° apart)", "O4": "3 Al (1 at 1.79, 1 at 1.80 and 1 at 1.81 Å)"}, "shortest_distances_of_other_pairs_Å": {"Al–Al": 3.01, "Al–Sn": 3.43}, "lowest_mixture_of_other_formulas": [{"formula": "Al2O3", "space_group": "R-3c", "share_of_atoms": 0.833, "formation_energy_eV_per_atom": -3.308, "structure_is_from": "the Materials Project"}, {"formula": "SnO2", "space_group": "P4_2/mnm", "share_of_atoms": 0.125, "formation_energy_eV_per_atom": -1.869, "structure_is_from": "the Materials Project"}, {"formula": "Sn", "share_of_atoms": 0.042}], "energy_above_that_mixture_meV_per_atom": 110}, "notes_on_the_results": {"notes": ["Through its 4 O, Al1 shares corners with 5 Al (Al–O–Al 115 to 129°) and 2 Sn. Through its 4 O, Al2 shares corners with 6 Al (Al–O–Al 115 to 129°) and 1 Sn. Through its 3 O, Sn shares corners with 6 Al.", "No moments survive from a start with parallel spins.", "The band gap is indirect, from the zone-boundary point k = (0, 0.5, 0) to Γ. The least direct gap lies at Γ. Here k is in the reciprocal axes of the conventional cell."]}, "run_times": {"relaxation_and_ground_state": ["The learned potential PET-MAD, first guess at the structure, which DFT may not use (24 atoms): 14 s on 4 vCPUs (AMD EPYC).", "r²SCAN single point, 3 runs (24 atoms): from 12 s (18 k-points) to 27 s (120 k-points) on 4 vCPUs (AMD EPYC), summing to 57 s.", "r²SCAN relaxation (24 atoms, 32 k-points, 5 steps): 9 s on 16 vCPUs (AMD EPYC).", "r²SCAN single point with band energies (24 atoms, 32 k-points, bands at 71 k-points): 11 s on 16 vCPUs (AMD EPYC).", "r²SCAN single point with band energies (24 atoms, 32 k-points, bands at 8 k-points): 17 s on 4 vCPUs (AMD EPYC).", "r²SCAN+SOC single point with band energies (24 atoms, 18 k-points, bands at 12 k-points): 17 s on 16 vCPUs (AMD EPYC).", "Together these used 16 vCPU-minutes."]}}